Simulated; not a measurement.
{"material": "amorphous Ti₀.₉La₀.₁O₁.₉₅ on GaN", "family": "amorphous insulators on GaN and silicon carbide", "design": {"channel": "GaN", "host": "Ti", "guest": "La", "share": 0.1, "nitrogen": 0}, "what": "one periodic stack of amorphous Ti₀.₉La₀.₁O₁.₉₅ and GaN(0001), with two interfaces", "formula": "Ga120La4Ti33H18N120O81", "method": "Quenched from the melt with the learned potential PET-MAD, and partly relaxed in r²SCAN with the channel's inner planes held. The barriers use this stack's line-up, HSE06 edges for the channel, and dielectric-dependent PBE0 edges for the vibrating glass. The channel is two mirrored halves, whose backs are capped with hydrogen and face each other across a gap.", "check_against_measurements": {"summary": "Barriers for holes were compared with 18 photoemission values from three groups, mostly of simple oxides on GaN. A change of insulator within one group's values was 0.63 eV off, against 1.03 eV for predicting no change, but among the metal oxides alone it was hardly better than predicting no change. Barriers for electrons failed the same check (1.6 eV off, no better than no change), and oxynitrides, the interface's own dipole and the other properties are unchecked.", "properties": {"barrier for holes": {"bar": "missed, with an error in a change of 0.63 eV, where 0.5 was allowed and predicting no change gives 1.03", "least_change_taken_as_resolved": "0.65 eV"}}, "failed": {"barrier for electrons": "an error in a change of 1.63 eV, against a bar of 0.50 and 1.60 for predicting no change"}}, "known_limit": "Against 12 measured cases on GaN and SiC, ten of this method's conduction edges were within about 0.8 eV, as often high as low. MgO's was about 3 eV too low, and that of an oxide of Al and Ti 1.5 eV too high. So a change in the barrier for electrons between insulators was no better than predicting none.", "caveats": ["By our own rule, a cell is partly crystallised if its cations' strongest Bragg peak is over half a perfect crystal's. Glassy ones have 0.15 to 0.4 of it, and some lie between.", "The hybrid's gaps of these glasses can miss those of real films by about 2 eV either way. Silica's is 9.9 eV against a measured 8.9 (Afanas'ev and Stesmans, 2000), and MgO's barriers on GaN are 2.3 eV for holes and 0.1 for electrons, against a measured 1.2 and 2.8 (Supardan and colleagues, 2019)."], "against_photoemission": "This very pair wasn't compared. In the check's TiO₂ on GaN, the insulator's conduction edge over the channel's valence edge is 0.53 eV above one group's measured value, and the barrier for holes is 0.34 eV above one group's measured value. This design may miss by another amount.", "quench_ps": 13.8, "partly_crystallised": false, "strongest_bragg_peak_of_the_cations": 0.267, "barriers_ev": {"electrons": 0.843, "holes": 0.756}, "r2scan_gap_at_one_k_point_ev": 2.244, "largest_force_left_ev_angstrom": 0.113, "structure_from_learned_potential": {"lattice_angstrom": [[9.567, 5.524, 0.0], [-9.567, 5.524, 0.0], [0.0, 0.0, 45.263]], "sites_fractional": [["Ga", 0.9997, 0.4995, 0.6198], ["Ga", 0.1629, 0.8324, 0.6219], ["Ga", 0.996, 0.9995, 0.6217], ["Ga", 0.1644, 0.3335, 0.6196], ["Ga", 0.331, 0.6698, 0.62], ["Ga", 0.3283, 0.1623, 0.6184], ["Ga", 0.499, 0.5003, 0.6123], ["Ga", 0.6637, 0.8325, 0.6196], ["Ga", 0.4974, 0.9977, 0.6205], ["Ga", 0.6636, 0.3315, 0.6211], ["Ga", 0.8354, 0.6656, 0.6188], ["Ga", 0.8325, 0.1676, 0.6199], ["N", 0.1642, 0.6684, 0.6055], ["N", 0.3308, 0.9972, 0.6058], ["N", 0.1632, 0.1663, 0.6055], ["N", 0.3321, 0.5017, 0.6055], ["N", 0.4969, 0.8331, 0.6052], ["N", 0.4962, 0.331, 0.6055], ["N", 0.6683, 0.6655, 0.6051], ["N", 0.8312, 0.9997, 0.6062], ["N", 0.6626, 0.1654, 0.6064], ["N", 0.83, 0.4948, 0.6058], ["N", 0.9997, 0.8364, 0.606], ["N", 0.9998, 0.334, 0.6053], ["Ga", 0.1662, 0.6675, 0.5627], ["Ga", 0.3328, 0.9985, 0.5628], ["Ga", 0.1655, 0.1661, 0.5626], ["Ga", 0.3313, 0.5003, 0.5617], ["Ga", 0.4994, 0.8336, 0.5625], ["Ga", 0.4998, 0.3313, 0.5617], ["Ga", 0.6688, 0.6684, 0.5615], ["Ga", 0.8339, 0.0004, 0.563], ["Ga", 0.6659, 0.1661, 0.563], ["Ga", 0.8331, 0.4988, 0.5627], ["Ga", 0.0013, 0.8349, 0.5629], ["Ga", 0.9997, 0.3335, 0.5625], ["N", 0.0, 0.5, 0.5484], ["N", 0.1667, 0.8333, 0.5484], ["N", 0.0, 0.0, 0.5484], ["N", 0.1667, 0.3333, 0.5484], ["N", 0.3333, 0.6667, 0.5484], ["N", 0.3333, 0.1667, 0.5484], ["N", 0.5, 0.5, 0.5484], ["N", 0.6667, 0.8333, 0.5484], ["N", 0.5, 0.0, 0.5484], ["N", 0.6667, 0.3333, 0.5484], ["N", 0.8333, 0.6667, 0.5484], ["N", 0.8333, 0.1667, 0.5484], ["Ga", 0.0, 0.5, 0.5051], ["Ga", 0.1667, 0.8333, 0.5051], ["Ga", 0.0, 0.0, 0.5051], ["Ga", 0.1667, 0.3333, 0.5051], ["Ga", 0.3333, 0.6667, 0.5051], ["Ga", 0.3333, 0.1667, 0.5051], ["Ga", 0.5, 0.5, 0.5051], ["Ga", 0.6667, 0.8333, 0.5051], ["Ga", 0.5, 0.0, 0.5051], ["Ga", 0.6667, 0.3333, 0.5051], ["Ga", 0.8333, 0.6667, 0.5051], ["Ga", 0.8333, 0.1667, 0.5051], ["N", 0.1667, 0.6667, 0.491], ["N", 0.3333, 1.0, 0.491], ["N", 0.1667, 0.1667, 0.491], ["N", 0.3333, 0.5, 0.491], ["N", 0.5, 0.8333, 0.491], ["N", 0.5, 0.3333, 0.491], ["N", 0.6667, 0.6667, 0.491], ["N", 0.8333, 1.0, 0.491], ["N", 0.6667, 0.1667, 0.491], ["N", 0.8333, 0.5, 0.491], ["N", 0.0, 0.8333, 0.491], ["N", 1.0, 0.3333, 0.491], ["Ga", 0.1667, 0.6667, 0.4477], ["Ga", 0.3333, 1.0, 0.4477], ["Ga", 0.1667, 0.1667, 0.4477], ["Ga", 0.3333, 0.5, 0.4477], ["Ga", 0.5, 0.8333, 0.4477], ["Ga", 0.5, 0.3333, 0.4477], ["Ga", 0.6667, 0.6667, 0.4477], ["Ga", 0.8333, 1.0, 0.4477], ["Ga", 0.6667, 0.1667, 0.4477], ["Ga", 0.8333, 0.5, 0.4477], ["Ga", 0.0, 0.8333, 0.4477], ["Ga", 1.0, 0.3333, 0.4477], ["N", 0.0, 0.5, 0.4336], ["N", 0.1667, 0.8333, 0.4336], ["N", 0.0, 0.0, 0.4336], ["N", 0.1667, 0.3333, 0.4336], ["N", 0.3333, 0.6667, 0.4336], ["N", 0.3333, 0.1667, 0.4336], ["N", 0.5, 0.5, 0.4336], ["N", 0.6667, 0.8333, 0.4336], ["N", 0.5, 0.0, 0.4336], ["N", 0.6667, 0.3333, 0.4336], ["N", 0.8333, 0.6667, 0.4336], ["N", 0.8333, 0.1667, 0.4336], ["Ga", 0.0, 0.5, 0.3904], ["Ga", 0.1667, 0.8333, 0.3904], ["Ga", 0.0, 0.0, 0.3904], ["Ga", 0.1667, 0.3333, 0.3904], ["Ga", 0.3333, 0.6667, 0.3904], ["Ga", 0.3333, 0.1667, 0.3904], ["Ga", 0.5, 0.5, 0.3904], ["Ga", 0.6667, 0.8333, 0.3904], ["Ga", 0.5, 0.0, 0.3904], ["Ga", 0.6667, 0.3333, 0.3904], ["Ga", 0.8333, 0.6667, 0.3904], ["Ga", 0.8333, 0.1667, 0.3904], ["N", 0.1667, 0.6667, 0.3762], ["N", 0.3333, 1.0, 0.3762], ["N", 0.1667, 0.1667, 0.3762], ["N", 0.3333, 0.5, 0.3762], ["N", 0.5, 0.8333, 0.3762], ["N", 0.5, 0.3333, 0.3762], ["N", 0.6667, 0.6667, 0.3762], ["N", 0.8333, 1.0, 0.3762], ["N", 0.6667, 0.1667, 0.3762], ["N", 0.8333, 0.5, 0.3762], ["N", 0.0, 0.8333, 0.3762], ["N", 1.0, 0.3333, 0.3762], ["H", 0.3333, 1.0, 0.3537], ["H", 0.1667, 0.1667, 0.3537], ["H", 0.3333, 0.5, 0.3537], ["H", 0.5, 0.8333, 0.3537], ["H", 0.6667, 0.6667, 0.3537], ["H", 0.6667, 0.1667, 0.3537], ["H", 0.8333, 0.5, 0.3537], ["H", 0.0, 0.8333, 0.3537], ["H", 1.0, 0.3333, 0.3537], ["Ga", 0.0031, 0.5075, 0.0008], ["Ga", 0.1737, 0.8407, 0.001], ["Ga", 0.0068, 0.0053, 0.0012], ["Ga", 0.1711, 0.3367, 0.9994], ["Ga", 0.3343, 0.6698, 0.004], ["Ga", 0.3374, 0.1703, 0.999], ["Ga", 0.5006, 0.5056, 0.9961], ["Ga", 0.6684, 0.8386, 0.9988], ["Ga", 0.5024, 0.0023, 0.0033], ["Ga", 0.6723, 0.3428, 0.9993], ["Ga", 0.843, 0.6783, 0.003], ["Ga", 0.8348, 0.1745, 0.999], ["N", 0.1679, 0.6725, 0.0154], ["N", 0.3382, 0.0079, 0.0153], ["N", 0.173, 0.172, 0.0144], ["N", 0.3363, 0.5017, 0.0141], ["N", 0.5047, 0.8371, 0.0161], ["N", 0.5032, 0.3402, 0.0122], ["N", 0.6679, 0.6703, 0.0123], ["N", 0.8364, 0.0062, 0.0127], ["N", 0.6692, 0.1737, 0.0139], ["N", 0.8352, 0.5061, 0.0153], ["N", 0.0087, 0.8423, 0.0164], ["N", 0.0043, 0.3387, 0.0131], ["Ga", 0.1662, 0.6675, 0.058], ["Ga", 0.3335, 0.0013, 0.0579], ["Ga", 0.168, 0.1674, 0.0573], ["Ga", 0.3341, 0.4991, 0.0572], ["Ga", 0.5013, 0.8339, 0.0583], ["Ga", 0.5005, 0.3346, 0.0562], ["Ga", 0.6656, 0.6665, 0.0565], ["Ga", 0.8334, 0.0007, 0.0566], ["Ga", 0.6677, 0.1683, 0.0573], ["Ga", 0.8333, 0.5002, 0.0578], ["Ga", 0.0016, 0.8348, 0.0584], ["Ga", 0.0009, 0.3339, 0.0568], ["N", 0.0, 0.5, 0.0715], ["N", 0.1667, 0.8333, 0.0715], ["N", 0.0, 0.0, 0.0715], ["N", 0.1667, 0.3333, 0.0715], ["N", 0.3333, 0.6667, 0.0715], ["N", 0.3333, 0.1667, 0.0715], ["N", 0.5, 0.5, 0.0715], ["N", 0.6667, 0.8333, 0.0715], ["N", 0.5, 0.0, 0.0715], ["N", 0.6667, 0.3333, 0.0715], ["N", 0.8333, 0.6667, 0.0715], ["N", 0.8333, 0.1667, 0.0715], ["Ga", 0.0, 0.5, 0.1148], ["Ga", 0.1667, 0.8333, 0.1148], ["Ga", 0.0, 0.0, 0.1148], ["Ga", 0.1667, 0.3333, 0.1148], ["Ga", 0.3333, 0.6667, 0.1148], ["Ga", 0.3333, 0.1667, 0.1148], ["Ga", 0.5, 0.5, 0.1148], ["Ga", 0.6667, 0.8333, 0.1148], ["Ga", 0.5, 0.0, 0.1148], ["Ga", 0.6667, 0.3333, 0.1148], ["Ga", 0.8333, 0.6667, 0.1148], ["Ga", 0.8333, 0.1667, 0.1148], ["N", 0.1667, 0.6667, 0.1289], ["N", 0.3333, 1.0, 0.1289], ["N", 0.1667, 0.1667, 0.1289], ["N", 0.3333, 0.5, 0.1289], ["N", 0.5, 0.8333, 0.1289], ["N", 0.5, 0.3333, 0.1289], ["N", 0.6667, 0.6667, 0.1289], ["N", 0.8333, 1.0, 0.1289], ["N", 0.6667, 0.1667, 0.1289], ["N", 0.8333, 0.5, 0.1289], ["N", 0.0, 0.8333, 0.1289], ["N", 1.0, 0.3333, 0.1289], ["Ga", 0.1667, 0.6667, 0.1721], ["Ga", 0.3333, 1.0, 0.1721], ["Ga", 0.1667, 0.1667, 0.1721], ["Ga", 0.3333, 0.5, 0.1721], ["Ga", 0.5, 0.8333, 0.1721], ["Ga", 0.5, 0.3333, 0.1721], ["Ga", 0.6667, 0.6667, 0.1721], ["Ga", 0.8333, 1.0, 0.1721], ["Ga", 0.6667, 0.1667, 0.1721], ["Ga", 0.8333, 0.5, 0.1721], ["Ga", 0.0, 0.8333, 0.1721], ["Ga", 1.0, 0.3333, 0.1721], ["N", 0.0, 0.5, 0.1863], ["N", 0.1667, 0.8333, 0.1863], ["N", 0.0, 0.0, 0.1863], ["N", 0.1667, 0.3333, 0.1863], ["N", 0.3333, 0.6667, 0.1863], ["N", 0.3333, 0.1667, 0.1863], ["N", 0.5, 0.5, 0.1863], ["N", 0.6667, 0.8333, 0.1863], ["N", 0.5, 0.0, 0.1863], ["N", 0.6667, 0.3333, 0.1863], ["N", 0.8333, 0.6667, 0.1863], ["N", 0.8333, 0.1667, 0.1863], ["Ga", 0.0, 0.5, 0.2295], ["Ga", 0.1667, 0.8333, 0.2295], ["Ga", 0.0, 0.0, 0.2295], ["Ga", 0.1667, 0.3333, 0.2295], ["Ga", 0.3333, 0.6667, 0.2295], ["Ga", 0.3333, 0.1667, 0.2295], ["Ga", 0.5, 0.5, 0.2295], ["Ga", 0.6667, 0.8333, 0.2295], ["Ga", 0.5, 0.0, 0.2295], ["Ga", 0.6667, 0.3333, 0.2295], ["Ga", 0.8333, 0.6667, 0.2295], ["Ga", 0.8333, 0.1667, 0.2295], ["N", 0.1667, 0.6667, 0.2437], ["N", 0.3333, 1.0, 0.2437], ["N", 0.1667, 0.1667, 0.2437], ["N", 0.3333, 0.5, 0.2437], ["N", 0.5, 0.8333, 0.2437], ["N", 0.5, 0.3333, 0.2437], ["N", 0.6667, 0.6667, 0.2437], ["N", 0.8333, 1.0, 0.2437], ["N", 0.6667, 0.1667, 0.2437], ["N", 0.8333, 0.5, 0.2437], ["N", 0.0, 0.8333, 0.2437], ["N", 1.0, 0.3333, 0.2437], ["H", 0.3333, 1.0, 0.2662], ["H", 0.1667, 0.1667, 0.2662], ["H", 0.3333, 0.5, 0.2662], ["H", 0.5, 0.8333, 0.2662], ["H", 0.6667, 0.6667, 0.2662], ["H", 0.6667, 0.1667, 0.2662], ["H", 0.8333, 0.5, 0.2662], ["H", 0.0, 0.8333, 0.2662], ["H", 1.0, 0.3333, 0.2662], ["O", 0.5731, 0.4182, 0.8457], ["Ti", 0.7541, 0.6118, 0.7257], ["O", 0.3433, 0.9089, 0.8175], ["O", 0.3343, 0.6593, 0.853], ["O", 0.4062, 0.1707, 0.8138], ["O", 0.3338, 0.6803, 0.9641], ["O", 0.3763, 0.8642, 0.9131], ["O", 0.8344, 0.1958, 0.6593], ["O", 0.0233, 0.5175, 0.6603], ["O", 0.8721, 0.6655, 0.6578], ["O", 0.6266, 0.9334, 0.8623], ["O", 0.639, 0.8394, 0.9585], ["O", 0.8115, 0.4969, 0.7052], ["Ti", 0.3198, 0.7347, 0.8169], ["O", 0.5149, 0.767, 0.8121], ["Ti", 0.2042, 0.0243, 0.8042], ["O", 0.3515, 0.5648, 0.7084], ["O", 0.023, 0.3453, 0.7081], ["Ti", 0.8281, 0.7449, 0.8861], ["O", 0.9865, 0.5017, 0.7631], ["O", 0.4355, 0.0407, 0.8654], ["Ti", 0.9933, 0.5544, 0.8813], ["O", 0.8447, 0.4237, 0.9092], ["O", 0.7246, 0.6125, 0.9197], ["Ti", 0.3312, 0.9767, 0.6829], ["Ti", 0.0207, 0.3701, 0.7504], ["Ti", 0.6258, 0.3235, 0.6992], ["O", 0.7273, 0.696, 0.8161], ["O", 0.5716, 0.4509, 0.7205], ["O", 0.1289, 0.6426, 0.8099], ["O", 0.6232, 0.0844, 0.7922], ["Ti", 0.9795, 0.4683, 0.8083], ["Ti", 0.2948, 0.6827, 0.8895], ["O", 0.3023, 0.1373, 0.6592], ["La", 0.3435, 0.2908, 0.8541], ["O", 0.7058, 0.3719, 0.9585], ["O", 0.9751, 0.4517, 0.8505], ["Ti", 0.293, 0.1509, 0.7348], ["O", 0.4448, 0.6763, 0.9122], ["Ti", 0.7415, 0.0394, 0.7743], ["O", 0.6418, 0.6888, 0.8761], ["Ti", 0.6252, 0.0848, 0.8772], ["O", 0.1854, 0.0144, 0.8484], ["Ti", 0.864, 0.5539, 0.9406], ["O", 0.8104, 0.6624, 0.7637], ["O", 0.1647, 0.833, 0.6634], ["Ti", 0.9126, 0.9192, 0.7125], ["Ti", 0.5487, 0.5787, 0.9149], ["O", 0.1996, 0.885, 0.9608], ["Ti", 0.9809, 0.6454, 0.6835], ["O", 0.3324, 0.2919, 0.7623], ["Ti", 0.3143, 0.3047, 0.936], ["O", 0.9851, 0.698, 0.9135], ["O", 0.2499, 0.0114, 0.7645], ["Ti", 0.2076, 0.3267, 0.79], ["O", 0.1443, 0.1464, 0.805], ["O", 0.009, 0.0258, 0.6623], ["O", 0.3106, 0.4238, 0.819], ["O", 0.0242, 0.0026, 0.9609], ["La", 0.9668, 0.1249, 0.924], ["O", 0.9877, 0.5327, 0.9615], ["O", 0.1663, 0.7427, 0.8712], ["O", 0.3293, 0.8827, 0.7137], ["Ti", 0.1783, 0.5235, 0.6852], ["Ti", 0.0366, 0.8623, 0.9385], ["O", 0.3289, 0.7174, 0.7733], ["Ti", 0.5103, 0.0937, 0.8214], ["O", 0.1754, 0.3349, 0.6605], ["O", 0.4793, 0.9768, 0.9627], ["O", 0.4308, 0.1585, 0.711], ["O", 0.7352, 0.7521, 0.7103], ["Ti", 0.2484, 0.9334, 0.8725], ["O", 0.8245, 0.0191, 0.7038], ["O", 0.9102, 0.9362, 0.7521], ["Ti", 0.865, 0.8207, 0.786], ["O", 0.864, 0.6246, 0.8625], ["Ti", 0.7321, 0.5399, 0.8309], ["O", 0.8261, 0.193, 0.9582], ["O", 0.616, 0.8938, 0.7508], ["O", 0.3121, 0.6532, 0.6602], ["O", 0.8102, 0.4618, 0.8085], ["Ti", 0.1752, 0.1753, 0.6767], ["La", 0.1426, 0.7551, 0.7519], ["O", 0.473, 0.9801, 0.6617], ["O", 0.1272, 0.6213, 0.7089], ["O", 0.8961, 0.7176, 0.9636], ["Ti", 0.8457, 0.1932, 0.6979], ["O", 0.8657, 0.1881, 0.752], ["Ti", 0.5, 0.7366, 0.7727], ["O", 0.6981, 0.213, 0.7093], ["O", 0.6356, 0.8037, 0.658], ["O", 0.5085, 0.5905, 0.7592], ["O", 0.8594, 0.8893, 0.8579], ["O", 0.9309, 0.9006, 0.9113], ["Ti", 0.3868, 0.4525, 0.732], ["O", 0.2914, 0.2948, 0.7078], ["O", 0.1929, 0.2219, 0.9061], ["O", 0.3555, 0.1754, 0.9562], ["Ti", 0.471, 0.8053, 0.9433], ["O", 0.9702, 0.7581, 0.7148], ["O", 0.7893, 0.9442, 0.8024], ["Ti", 0.7382, 0.2532, 0.9308], ["O", 0.6243, 0.3323, 0.6605], ["O", 0.6696, 0.1945, 0.8463], ["La", 0.5313, 0.8164, 0.6952], ["O", 0.0351, 0.3382, 0.7954], ["O", 0.2083, 0.4207, 0.7538], ["Ti", 0.3702, 0.0124, 0.9358], ["O", 0.4732, 0.4913, 0.9547], ["O", 0.7868, 0.1596, 0.9015], ["O", 0.1787, 0.3095, 0.959], ["O", 0.2177, 0.9804, 0.9103], ["O", 0.127, 0.0457, 0.712], ["O", 0.4412, 0.4069, 0.9018], ["Ti", 0.693, 0.83, 0.8421], ["O", 0.5562, 0.1469, 0.9168], ["O", 0.1348, 0.5356, 0.9007], ["O", 0.0331, 0.8524, 0.7985]]}, "structure_after_r2scan": {"lattice_angstrom": [[9.567, 5.524, 0.0], [-9.567, 5.524, 0.0], [0.0, 0.0, 45.263]], "sites_fractional": [["Ga", 0.9988, 0.4969, 0.6195], ["Ga", 0.1619, 0.8301, 0.6215], ["Ga", 0.9963, 0.9982, 0.6202], ["Ga", 0.1639, 0.3307, 0.6197], ["Ga", 0.3297, 0.6671, 0.6197], ["Ga", 0.3286, 0.1613, 0.6183], ["Ga", 0.4987, 0.4995, 0.6131], ["Ga", 0.6632, 0.8326, 0.6204], ["Ga", 0.4949, 0.9953, 0.6211], ["Ga", 0.6632, 0.3293, 0.621], ["Ga", 0.8354, 0.6639, 0.6194], ["Ga", 0.8321, 0.1651, 0.6202], ["N", 0.1631, 0.6662, 0.6054], ["N", 0.3296, 0.9957, 0.6057], ["N", 0.1644, 0.1656, 0.6049], ["N", 0.3314, 0.4994, 0.6054], ["N", 0.4957, 0.8315, 0.6054], ["N", 0.4967, 0.3305, 0.6056], ["N", 0.6682, 0.6653, 0.6058], ["N", 0.8305, 0.998, 0.6058], ["N", 0.6621, 0.1627, 0.6067], ["N", 0.8294, 0.4931, 0.6057], ["N", 0.9989, 0.8335, 0.6057], ["N", 0.9993, 0.3315, 0.6053], ["Ga", 0.1661, 0.6673, 0.5628], ["Ga", 0.3327, 0.9983, 0.5629], ["Ga", 0.1659, 0.1664, 0.5624], ["Ga", 0.3313, 0.5, 0.5619], ["Ga", 0.4993, 0.8336, 0.5628], ["Ga", 0.4999, 0.3315, 0.5619], ["Ga", 0.6689, 0.6686, 0.5621], ["Ga", 0.8334, 0.0002, 0.563], ["Ga", 0.6658, 0.1655, 0.5633], ["Ga", 0.833, 0.4987, 0.5628], ["Ga", 0.001, 0.8342, 0.5629], ["Ga", 0.9997, 0.3331, 0.5626], ["N", 0.0, 0.5, 0.5484], ["N", 0.1667, 0.8333, 0.5484], ["N", 0.0, 0.0, 0.5484], ["N", 0.1667, 0.3333, 0.5484], ["N", 0.3333, 0.6667, 0.5484], ["N", 0.3333, 0.1667, 0.5484], ["N", 0.5, 0.5, 0.5484], ["N", 0.6667, 0.8333, 0.5484], ["N", 0.5, 0.0, 0.5484], ["N", 0.6667, 0.3333, 0.5484], ["N", 0.8333, 0.6667, 0.5484], ["N", 0.8333, 0.1667, 0.5484], ["Ga", 0.0, 0.5, 0.5051], ["Ga", 0.1667, 0.8333, 0.5051], ["Ga", 0.0, 0.0, 0.5051], ["Ga", 0.1667, 0.3333, 0.5051], ["Ga", 0.3333, 0.6667, 0.5051], ["Ga", 0.3333, 0.1667, 0.5051], ["Ga", 0.5, 0.5, 0.5051], ["Ga", 0.6667, 0.8333, 0.5051], ["Ga", 0.5, 0.0, 0.5051], ["Ga", 0.6667, 0.3333, 0.5051], ["Ga", 0.8333, 0.6667, 0.5051], ["Ga", 0.8333, 0.1667, 0.5051], ["N", 0.1667, 0.6667, 0.491], ["N", 0.3333, 1.0, 0.491], ["N", 0.1667, 0.1667, 0.491], ["N", 0.3333, 0.5, 0.491], ["N", 0.5, 0.8333, 0.491], ["N", 0.5, 0.3333, 0.491], ["N", 0.6667, 0.6667, 0.491], ["N", 0.8333, 1.0, 0.491], ["N", 0.6667, 0.1667, 0.491], ["N", 0.8333, 0.5, 0.491], ["N", 0.0, 0.8333, 0.491], ["N", 1.0, 0.3333, 0.491], ["Ga", 0.1667, 0.6667, 0.4477], ["Ga", 0.3333, 1.0, 0.4477], ["Ga", 0.1667, 0.1667, 0.4477], ["Ga", 0.3333, 0.5, 0.4477], ["Ga", 0.5, 0.8333, 0.4477], ["Ga", 0.5, 0.3333, 0.4477], ["Ga", 0.6667, 0.6667, 0.4477], ["Ga", 0.8333, 1.0, 0.4477], ["Ga", 0.6667, 0.1667, 0.4477], ["Ga", 0.8333, 0.5, 0.4477], ["Ga", 0.0, 0.8333, 0.4477], ["Ga", 1.0, 0.3333, 0.4477], ["N", 0.0, 0.5, 0.4336], ["N", 0.1667, 0.8333, 0.4336], ["N", 0.0, 0.0, 0.4336], ["N", 0.1667, 0.3333, 0.4336], ["N", 0.3333, 0.6667, 0.4336], ["N", 0.3333, 0.1667, 0.4336], ["N", 0.5, 0.5, 0.4336], ["N", 0.6667, 0.8333, 0.4336], ["N", 0.5, 0.0, 0.4336], ["N", 0.6667, 0.3333, 0.4336], ["N", 0.8333, 0.6667, 0.4336], ["N", 0.8333, 0.1667, 0.4336], ["Ga", 0.0, 0.5, 0.3904], ["Ga", 0.1667, 0.8333, 0.3904], ["Ga", 0.0, 0.0, 0.3904], ["Ga", 0.1667, 0.3333, 0.3904], ["Ga", 0.3333, 0.6667, 0.3904], ["Ga", 0.3333, 0.1667, 0.3904], ["Ga", 0.5, 0.5, 0.3904], ["Ga", 0.6667, 0.8333, 0.3904], ["Ga", 0.5, 0.0, 0.3904], ["Ga", 0.6667, 0.3333, 0.3904], ["Ga", 0.8333, 0.6667, 0.3904], ["Ga", 0.8333, 0.1667, 0.3904], ["N", 0.1667, 0.6667, 0.3762], ["N", 0.3333, 1.0, 0.3762], ["N", 0.1667, 0.1667, 0.3762], ["N", 0.3333, 0.5, 0.3762], ["N", 0.5, 0.8333, 0.3762], ["N", 0.5, 0.3333, 0.3762], ["N", 0.6667, 0.6667, 0.3762], ["N", 0.8333, 1.0, 0.3762], ["N", 0.6667, 0.1667, 0.3762], ["N", 0.8333, 0.5, 0.3762], ["N", 0.0, 0.8333, 0.3762], ["N", 1.0, 0.3333, 0.3762], ["H", 0.3333, 1.0, 0.3537], ["H", 0.1667, 0.1667, 0.3537], ["H", 0.3333, 0.5, 0.3537], ["H", 0.5, 0.8333, 0.3537], ["H", 0.6667, 0.6667, 0.3537], ["H", 0.6667, 0.1667, 0.3537], ["H", 0.8333, 0.5, 0.3537], ["H", 0.0, 0.8333, 0.3537], ["H", 1.0, 0.3333, 0.3537], ["Ga", 0.0028, 0.5042, 0.0009], ["Ga", 0.1722, 0.8372, 0.0008], ["Ga", 0.0059, 0.0015, 0.0007], ["Ga", 0.1686, 0.3328, 0.999], ["Ga", 0.3335, 0.6672, 0.0032], ["Ga", 0.3364, 0.1661, 0.9992], ["Ga", 0.4985, 0.5003, 0.9975], ["Ga", 0.6679, 0.8356, 0.9989], ["Ga", 0.5008, 0.9983, 0.0026], ["Ga", 0.6714, 0.3387, 0.9997], ["Ga", 0.8419, 0.6743, 0.0028], ["Ga", 0.834, 0.1715, 0.9989], ["N", 0.1677, 0.67, 0.0152], ["N", 0.3372, 0.004, 0.0151], ["N", 0.172, 0.1687, 0.0142], ["N", 0.334, 0.4986, 0.0141], ["N", 0.5039, 0.834, 0.0159], ["N", 0.5022, 0.3358, 0.0127], ["N", 0.6674, 0.6671, 0.0125], ["N", 0.8363, 0.0036, 0.0127], ["N", 0.6678, 0.1696, 0.0138], ["N", 0.8349, 0.5029, 0.0154], ["N", 0.0076, 0.8391, 0.0162], ["N", 0.0031, 0.3355, 0.0133], ["Ga", 0.1663, 0.6673, 0.0579], ["Ga", 0.3335, 0.0009, 0.0578], ["Ga", 0.1677, 0.167, 0.0571], ["Ga", 0.3334, 0.4989, 0.0572], ["Ga", 0.501, 0.8336, 0.0582], ["Ga", 0.5002, 0.3338, 0.0565], ["Ga", 0.6658, 0.6664, 0.0566], ["Ga", 0.8335, 0.0005, 0.0566], ["Ga", 0.6672, 0.1676, 0.0572], ["Ga", 0.8333, 0.5, 0.0578], ["Ga", 0.0015, 0.8345, 0.0583], ["Ga", 0.0008, 0.3335, 0.0568], ["N", 0.0, 0.5, 0.0715], ["N", 0.1667, 0.8333, 0.0715], ["N", 0.0, 0.0, 0.0715], ["N", 0.1667, 0.3333, 0.0715], ["N", 0.3333, 0.6667, 0.0715], ["N", 0.3333, 0.1667, 0.0715], ["N", 0.5, 0.5, 0.0715], ["N", 0.6667, 0.8333, 0.0715], ["N", 0.5, 0.0, 0.0715], ["N", 0.6667, 0.3333, 0.0715], ["N", 0.8333, 0.6667, 0.0715], ["N", 0.8333, 0.1667, 0.0715], ["Ga", 0.0, 0.5, 0.1148], ["Ga", 0.1667, 0.8333, 0.1148], ["Ga", 0.0, 0.0, 0.1148], ["Ga", 0.1667, 0.3333, 0.1148], ["Ga", 0.3333, 0.6667, 0.1148], ["Ga", 0.3333, 0.1667, 0.1148], ["Ga", 0.5, 0.5, 0.1148], ["Ga", 0.6667, 0.8333, 0.1148], ["Ga", 0.5, 0.0, 0.1148], ["Ga", 0.6667, 0.3333, 0.1148], ["Ga", 0.8333, 0.6667, 0.1148], ["Ga", 0.8333, 0.1667, 0.1148], ["N", 0.1667, 0.6667, 0.1289], ["N", 0.3333, 1.0, 0.1289], ["N", 0.1667, 0.1667, 0.1289], ["N", 0.3333, 0.5, 0.1289], ["N", 0.5, 0.8333, 0.1289], ["N", 0.5, 0.3333, 0.1289], ["N", 0.6667, 0.6667, 0.1289], ["N", 0.8333, 1.0, 0.1289], ["N", 0.6667, 0.1667, 0.1289], ["N", 0.8333, 0.5, 0.1289], ["N", 0.0, 0.8333, 0.1289], ["N", 1.0, 0.3333, 0.1289], ["Ga", 0.1667, 0.6667, 0.1721], ["Ga", 0.3333, 1.0, 0.1721], ["Ga", 0.1667, 0.1667, 0.1721], ["Ga", 0.3333, 0.5, 0.1721], ["Ga", 0.5, 0.8333, 0.1721], ["Ga", 0.5, 0.3333, 0.1721], ["Ga", 0.6667, 0.6667, 0.1721], ["Ga", 0.8333, 1.0, 0.1721], ["Ga", 0.6667, 0.1667, 0.1721], ["Ga", 0.8333, 0.5, 0.1721], ["Ga", 0.0, 0.8333, 0.1721], ["Ga", 1.0, 0.3333, 0.1721], ["N", 0.0, 0.5, 0.1863], ["N", 0.1667, 0.8333, 0.1863], ["N", 0.0, 0.0, 0.1863], ["N", 0.1667, 0.3333, 0.1863], ["N", 0.3333, 0.6667, 0.1863], ["N", 0.3333, 0.1667, 0.1863], ["N", 0.5, 0.5, 0.1863], ["N", 0.6667, 0.8333, 0.1863], ["N", 0.5, 0.0, 0.1863], ["N", 0.6667, 0.3333, 0.1863], ["N", 0.8333, 0.6667, 0.1863], ["N", 0.8333, 0.1667, 0.1863], ["Ga", 0.0, 0.5, 0.2295], ["Ga", 0.1667, 0.8333, 0.2295], ["Ga", 0.0, 0.0, 0.2295], ["Ga", 0.1667, 0.3333, 0.2295], ["Ga", 0.3333, 0.6667, 0.2295], ["Ga", 0.3333, 0.1667, 0.2295], ["Ga", 0.5, 0.5, 0.2295], ["Ga", 0.6667, 0.8333, 0.2295], ["Ga", 0.5, 0.0, 0.2295], ["Ga", 0.6667, 0.3333, 0.2295], ["Ga", 0.8333, 0.6667, 0.2295], ["Ga", 0.8333, 0.1667, 0.2295], ["N", 0.1667, 0.6667, 0.2437], ["N", 0.3333, 1.0, 0.2437], ["N", 0.1667, 0.1667, 0.2437], ["N", 0.3333, 0.5, 0.2437], ["N", 0.5, 0.8333, 0.2437], ["N", 0.5, 0.3333, 0.2437], ["N", 0.6667, 0.6667, 0.2437], ["N", 0.8333, 1.0, 0.2437], ["N", 0.6667, 0.1667, 0.2437], ["N", 0.8333, 0.5, 0.2437], ["N", 0.0, 0.8333, 0.2437], ["N", 1.0, 0.3333, 0.2437], ["H", 0.3333, 1.0, 0.2662], ["H", 0.1667, 0.1667, 0.2662], ["H", 0.3333, 0.5, 0.2662], ["H", 0.5, 0.8333, 0.2662], ["H", 0.6667, 0.6667, 0.2662], ["H", 0.6667, 0.1667, 0.2662], ["H", 0.8333, 0.5, 0.2662], ["H", 0.0, 0.8333, 0.2662], ["H", 1.0, 0.3333, 0.2662], ["O", 0.578, 0.3835, 0.8454], ["Ti", 0.7458, 0.5952, 0.725], ["O", 0.3578, 0.885, 0.8268], ["O", 0.3208, 0.6195, 0.8551], ["O", 0.3831, 0.1373, 0.8132], ["O", 0.3347, 0.6777, 0.9633], ["O", 0.3953, 0.8656, 0.9107], ["O", 0.8411, 0.1828, 0.6598], ["O", 0.0195, 0.5045, 0.6599], ["O", 0.8711, 0.6561, 0.6581], ["O", 0.5925, 0.8861, 0.867], ["O", 0.6419, 0.8344, 0.9585], ["O", 0.8055, 0.4815, 0.7047], ["Ti", 0.3246, 0.71, 0.8189], ["O", 0.5073, 0.7232, 0.8162], ["Ti", 0.1821, 0.0051, 0.8031], ["O", 0.3434, 0.5429, 0.7069], ["O", 0.0257, 0.3375, 0.7088], ["Ti", 0.8228, 0.7216, 0.8872], ["O", 0.9927, 0.492, 0.7634], ["O", 0.4244, 0.0587, 0.8678], ["Ti", 0.9951, 0.5397, 0.8824], ["O", 0.8409, 0.4056, 0.9098], ["O", 0.7188, 0.594, 0.9209], ["Ti", 0.3171, 0.9674, 0.6835], ["Ti", 0.0252, 0.3598, 0.7512], ["Ti", 0.6242, 0.3069, 0.6991], ["O", 0.7202, 0.669, 0.8169], ["O", 0.5642, 0.4374, 0.7195], ["O", 0.1362, 0.6296, 0.8099], ["O", 0.6035, 0.0663, 0.7908], ["Ti", 0.9853, 0.4555, 0.8092], ["Ti", 0.2937, 0.6635, 0.8906], ["O", 0.3064, 0.1396, 0.6589], ["La", 0.3505, 0.2625, 0.8566], ["O", 0.7032, 0.3627, 0.9589], ["O", 0.979, 0.4386, 0.8513], ["Ti", 0.2934, 0.138, 0.7354], ["O", 0.4464, 0.6634, 0.9135], ["Ti", 0.7223, 0.0305, 0.7697], ["O", 0.6228, 0.645, 0.8771], ["Ti", 0.594, 0.0433, 0.8802], ["O", 0.1673, 0.987, 0.8475], ["Ti", 0.861, 0.5387, 0.9414], ["O", 0.799, 0.6367, 0.7636], ["O", 0.1598, 0.8245, 0.6628], ["Ti", 0.9252, 0.9029, 0.714], ["Ti", 0.5397, 0.5574, 0.9185], ["O", 0.1964, 0.8728, 0.9604], ["Ti", 0.9766, 0.6302, 0.6839], ["O", 0.3382, 0.2828, 0.7633], ["Ti", 0.3005, 0.2857, 0.9365], ["O", 0.9771, 0.6821, 0.9133], ["O", 0.2407, 0.993, 0.7645], ["Ti", 0.2091, 0.3085, 0.7906], ["O", 0.1151, 0.1192, 0.8008], ["O", 0.0153, 0.0226, 0.6603], ["O", 0.3085, 0.3893, 0.8212], ["O", 0.0176, 0.9887, 0.9604], ["La", 0.9538, 0.1064, 0.9243], ["O", 0.9889, 0.5212, 0.9613], ["O", 0.1659, 0.7226, 0.8726], ["O", 0.3233, 0.872, 0.7134], ["Ti", 0.1734, 0.5078, 0.6844], ["Ti", 0.0343, 0.8493, 0.938], ["O", 0.354, 0.726, 0.7763], ["Ti", 0.5013, 0.0741, 0.8221], ["O", 0.1764, 0.3294, 0.6605], ["O", 0.478, 0.969, 0.9622], ["O", 0.4319, 0.1512, 0.7119], ["O", 0.7421, 0.7431, 0.7098], ["Ti", 0.2437, 0.9159, 0.8705], ["O", 0.8606, 0.0242, 0.706], ["O", 0.9306, 0.9171, 0.7529], ["Ti", 0.8521, 0.7916, 0.7855], ["O", 0.8624, 0.6069, 0.863], ["Ti", 0.7338, 0.5175, 0.8311], ["O", 0.8244, 0.1847, 0.9582], ["O", 0.5977, 0.8934, 0.7458], ["O", 0.3078, 0.6431, 0.6596], ["O", 0.8143, 0.4443, 0.808], ["Ti", 0.1731, 0.1659, 0.6767], ["La", 0.1491, 0.7418, 0.7522], ["O", 0.4596, 0.9726, 0.6616], ["O", 0.1264, 0.609, 0.7084], ["O", 0.8953, 0.7045, 0.9635], ["Ti", 0.8516, 0.1816, 0.6985], ["O", 0.8641, 0.1824, 0.7515], ["Ti", 0.5295, 0.745, 0.775], ["O", 0.6958, 0.1951, 0.7085], ["O", 0.6345, 0.8131, 0.6589], ["O", 0.514, 0.5988, 0.7562], ["O", 0.8308, 0.8537, 0.8585], ["O", 0.9257, 0.8837, 0.9107], ["Ti", 0.3843, 0.4417, 0.7327], ["O", 0.2729, 0.275, 0.7107], ["O", 0.1811, 0.1955, 0.9072], ["O", 0.3465, 0.1613, 0.9566], ["Ti", 0.4755, 0.8015, 0.943], ["O", 0.9722, 0.7402, 0.7154], ["O", 0.7372, 0.8915, 0.7905], ["Ti", 0.7291, 0.2387, 0.9308], ["O", 0.6224, 0.3182, 0.6605], ["O", 0.657, 0.1442, 0.8476], ["La", 0.5069, 0.7985, 0.695], ["O", 0.0378, 0.3265, 0.7958], ["O", 0.2159, 0.4157, 0.7556], ["Ti", 0.3659, 0.004, 0.9352], ["O", 0.467, 0.4772, 0.9566], ["O", 0.7582, 0.124, 0.9034], ["O", 0.1676, 0.2982, 0.9588], ["O", 0.2112, 0.9566, 0.9096], ["O", 0.1416, 0.0207, 0.7088], ["O", 0.4297, 0.3874, 0.9039], ["Ti", 0.6509, 0.772, 0.8478], ["O", 0.5436, 0.1432, 0.9182], ["O", 0.1328, 0.5199, 0.903], ["O", 0.0225, 0.8259, 0.7989]]}, "definitions": "The barrier for holes is the channel's valence edge less the insulator's, and that for electrons is the insulator's conduction edge less the channel's. By our own rule, the glass's valence edge passes over one filled level for every 20 anions, which in oxides usually puts it 0.2 to 0.7 eV under the highest, and with nitrogen can put it further. Its conduction edge passes over up to as many empty levels that are spread over fewer than ten atoms.", "run_times": ["r²SCAN and HSE06 on the channel's crystal (4 atoms): 11 s on 16 vCPUs (Intel Xeon).", "melt, quench and vibrations of the glass with PET-MAD, 6 runs (103 atoms): 2,881 to 3,139 s each on 4 vCPUs (AMD EPYC).", "r²SCAN relaxation of the glass in the DFT code, 6 runs (103 atoms): 162 to 531 s each on 16 vCPUs (AMD EPYC, Intel Xeon).", "levels of the glass in the DFT code, once with HSE06 and twice with dielectric-dependent PBE0, 6 runs (103 atoms): 287 to 853 s each on 16 vCPUs (AMD EPYC, Intel Xeon).", "melt and quench of the insulator on the channel with PET-MAD, 10 runs (286 atoms): 755 to 1,679 s each on 16 vCPUs (AMD EPYC, Intel Xeon).", "r²SCAN relaxation of the stack in the DFT code, 10 runs (376 atoms): 482 to 861 s each on 16 vCPUs (AMD EPYC, Intel Xeon)."]}